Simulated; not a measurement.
{"formula": "Ca2MgSb2", "space_group": "Cmc2_1", "property": "surface energy and band edges", "of": {"face": "(0 1 0)", "termination": "Ca, with Sb at 0.38 Å beneath it as cut"}, "method": {"name": "r²SCAN+rVV10 on a slab, with HSE06 for the band edges that are marked so", "program": "dft", "known_error": "In our tests on ten faces, ionisation energies were on average 0.4 eV off in HSE06 and 0.8 in r²SCAN, and up to 1.1 and 1.7 too low (MgO), and seven faces' affinities 0.3 and 0.4 eV off on average, and up to 0.9 and 1.2; the surface energy is untested."}, "notes": ["The cut breaks 11.7 Ca–Sb (3.19 Å) bonds per nm², besides 5.8 Ca–Mg (3.69 Å) contacts, for the two new faces together.", "The slab is bare and stoichiometric. A learned potential (PET-OMat) chose its cut and starting positions, from which r²SCAN+rVV10 relaxed it, with its middle held. A reconstruction may have been missed.", "The remaining notes are on the crystal's structure and ground state.", "Without spin–orbit coupling, a narrow gap in r²SCAN+rVV10 of a compound of Sb, Te, Hg or Tl can be too wide as well as too narrow.", "With spin–orbit coupling a gap in r²SCAN+rVV10 is usually too narrow, so it needn't be nearer the real one than the gap without."], "values": {"surface_energy_J_per_m2": 0.8, "ionisation_energy_eV": 3.5, "electron_affinity_eV": 2.69, "ionisation_energy_hse06_eV": 3.57, "electron_affinity_hse06_eV": 2.56, "gap_at_face_eV": 0.81, "tensile_surface_stress_averaged_over_directions_N_per_m": -0.3, "outer_atoms_move_out_from_slab_middle_A": {"Ca": -0.29}}, "structure": {"cell": {"a": 4.631, "b": 17.309, "c": 7.39}, "sites": [["Ca", "4a", 0, 0.0254, 0], ["Ca", "4a", 0, 0.1987, 0.3209], ["Mg", "4a", 0, 0.4013, 0.1663], ["Sb", "4a", 0, 0.177, 0.767], ["Sb", "4a", 0, 0.4349, 0.7834]], "relaxed_in": "r²SCAN+rVV10", "starting_structure": "a calculated one from the Open Quantum Materials Database", "slab": {"atoms": 30, "thickness_A": 26.0, "surface_cell": {"a": 4.63, "b": 7.39, "gamma": 90.0}}}, "ground_state": {"method": "r²SCAN+rVV10", "program": "dft", "energy_above_hull_meV_per_atom": 0, "magnetic_order": "none"}, "notes_on_the_results": {"notes": ["The values leave out spin–orbit coupling, which takes the crystal's gap from 0.81 to 0.68 eV, and can move both band edges.", "Another cut of this face gives 0.81 J/m²."]}, "run_times": {"this_property": ["The learned potential PET-OMat, first guess at the structure, which DFT may not use (10 atoms): 7 s on 4 vCPUs (Intel Xeon).", "The learned potential PET-OMat, screening and relaxations of candidate slabs, 4 runs (at most 128 atoms): from 46 s (1 face) to 7.2 min (13 faces) on 16 vCPUs (AMD EPYC), summing to 12 min.", "r²SCAN+rVV10 single point, 17 runs: from 10 s (20 atoms, 28 k-points, cell with vacuum) to 3.7 min (60 atoms, 42 k-points, cell with vacuum) on 16 vCPUs (AMD EPYC), summing to 18 min.", "r²SCAN+rVV10 single point, 6 runs: from 22 s (20 atoms, 12 k-points, cell with vacuum) to 32 s (10 atoms, 120 k-points) on 4 vCPUs (AMD EPYC), summing to 2.6 min.", "r²SCAN+rVV10 relaxation in a fixed cell, 6 runs (cell with vacuum): from 15 s (20 atoms, 15 k-points, 4 steps) to 74 s (80 atoms, 6 k-points, 6 steps) on 16 vCPUs (AMD EPYC), summing to 3.9 min.", "r²SCAN+rVV10 single point with band energies, 3 runs (cell with vacuum): from 53 s (30 atoms, 28 k-points, bands at 22 k-points) to 4.0 min (80 atoms, 8 k-points, bands at 14 k-points) on 16 vCPUs (AMD EPYC), summing to 5.8 min.", "r²SCAN+rVV10 single point with band energies, 2 runs (10 atoms, bands at 1 k-point): 13 s (48 k-points) and 16 s (80 k-points) on 4 vCPUs (AMD EPYC).", "HSE06 single point with band energies (10 atoms, 48 k-points, bands at 2 k-points): 37 s on 16 vCPUs (AMD EPYC).", "HSE06 single point, 3 runs (cell with vacuum): from 40 s (20 atoms, 12 k-points) to 2.3 min (50 atoms, 3 k-points) on 16 vCPUs (AMD EPYC), summing to 3.8 min.", "Together these used 12 vCPU-hours.", "These runs were for 6 cuts of its faces together."]}}